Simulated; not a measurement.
{"formula": "Mg3Ag2Zn", "space_group": "P4/mmm", "property": "orbital make-up of the electronic states", "method": {"name": "r²SCAN, with Löwdin's projections of the states", "program": "our DFT code", "known_error": "In our tests on 61 crystals, our DFT code and VASP agreed within 0.05 eV on a centre and 1 point on a share nine times in ten, but another choice of orbitals often changes a share by 10 to 60% of itself, and typically moves a centre by 0.1 eV, or by 0.3 for an early metal's d and 0.7 for a metal's p."}, "notes": ["Our DFT code projects the states on free atoms' orbitals, made orthogonal by Löwdin's method, and our own script averages over energy, so counts and shares are approximate.", "A shell's centre is the mean energy of the middle 80% of its filled states, over all its element's atoms, and its marks are the means around their 10% and 90% points. Its count includes its share of the bonds, so a formally empty shell has one too.", "In our tests against measurement (in arXiv:1505.05245 and arXiv:2007.11150), r²SCAN put the d states of Zn and Cd 1.6 to 3.2 eV too high.", "Energies are from the Fermi level, and states are counted down to −12 eV, or −17 for Zn 3d. A shell may have gaps between its marks, so its centre is a mean and needn't be a level. Weight in a distant band can pull a mark far out, and the centre too.", "Densities of states are of both spins, and are converged to about 5%, except beside narrow peaks and in dips. Those at the Fermi level are averaged over about 0.1 eV, so beside a steep edge they take in its tail."], "caution": "Some of these results are doubtful; see the notes after them.", "structure": {"cell": {"a": 3.307, "c": 9.761}, "sites": [["Mg", "1a", 0, 0, 0], ["Mg", "2g", 0, 0, 0.3348], ["Ag", "2h", 0.5, 0.5, 0.1686], ["Zn", "1d", 0.5, 0.5, 0.5]], "relaxed_in": "r²SCAN", "starting_structure": "a calculated one from the Alexandria database"}, "values": {"filled_shells": {"Ag 4d": {"electrons_per_atom": 9.9, "centre_eV": -5.47, "lower_mark_eV": -6.1, "upper_mark_eV": -4.8}, "Zn 3d": {"electrons_per_atom": 10.0, "centre_eV": -7.69, "lower_mark_eV": -7.8, "upper_mark_eV": -7.5}}, "states_at_the_fermi_level_per_eV_per_atom": 0.28, "mean_states_per_eV_per_atom_in_ranges_from_the_fermi_level": {"−1.5 to 0 eV": 0.29, "−0.3 to 0 eV": 0.28, "0 to 0.3 eV": 0.26, "0 to 1.5 eV": 0.26}, "shares_at_the_fermi_level_percent": {"Ag 4d": 3, "the rest": 97}, "states_at_the_fermi_level_per_eV_per_atom_of_its_element": {"Ag 4d": 0.026, "Zn 3d": 0.004}}, "ground_state": {"method": "r²SCAN", "program": "our DFT code", "energy_above_hull_meV_per_atom": 20, "magnetic_order": "none"}, "notes_on_the_results": {"notes": ["Within 1.5 eV of the Fermi level the density of states, per eV and atom and averaged over about 0.1 eV, is highest (0.34) at −1.35 eV. Within 1.5 eV of the Fermi level it is lowest (0.23) at +0.80 eV.", "The rest of the states lies in shells that aren't named, such as most elements' outer s, or in no orbital, as between the atoms. At the Fermi level it is so large that the named shells are a poor description. Most metals' empty p shells aren't projected on, so their neighbours' counts and shares take in part of that weight."]}, "run_times": {"this_property": ["Our DFT code, r²SCAN single point with density of states (6 atoms, 484 k-points, 2,800-point k-mesh for the density of states): 28 s on 4 vCPUs (AMD EPYC)."]}}